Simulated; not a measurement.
{"formula": "C6H6CdN10O2S", "space_group": "P-1", "property": "surface energy and band edges", "of": {"face": "(0 1 0)", "termination": "H, with half a plane of H at 0.15 Å and O at 0.53 Å beneath it as cut"}, "method": {"name": "r²SCAN+rVV10 on a slab, with HSE06 for the band edges that are marked so", "program": "dft", "known_error": "In our tests on ten faces, ionisation energies were on average 0.4 eV off in HSE06 and 0.8 in r²SCAN, and up to 1.1 and 1.7 too low (MgO), and seven faces' affinities 0.3 and 0.4 eV off on average, and up to 0.9 and 1.2; the surface energy is untested."}, "notes": ["Layers, chains or molecules can stay where the learned potential left them, with forces under the limit, so the outer atoms' moves are unsure.", "The cut isn't flat, but goes round some atoms.", "The cut breaks no bond between nearest neighbours.", "The slab is bare and stoichiometric. A learned potential (PET-OMat) chose its cut and starting positions, from which r²SCAN+rVV10 relaxed it, with its middle held. A reconstruction may have been missed.", "The remaining notes are on the crystal's structure and ground state.", "r²SCAN makes azides too stable beside N₂. So an azide can seem stable though the real one would release energy by giving off N₂.", "The gap in r²SCAN+rVV10 is typically 20 to 30% too narrow, by our tests."], "values": {"surface_energy_J_per_m2": 0.12, "cleavage_energy_meV_per_A2": 15.0, "ionisation_energy_eV": 5.56, "electron_affinity_eV": 2.27, "ionisation_energy_hse06_eV": 6.05, "electron_affinity_hse06_eV": 1.83, "gap_at_face_eV": 3.29, "tensile_surface_stress_averaged_over_directions_N_per_m": 0.1, "outer_atoms_move_out_from_slab_middle_A": {"H": -0.03}}, "structure": {"cell": {"a": 6.535, "b": 9.841, "c": 10.751, "alpha": 64.88, "beta": 81.98, "gamma": 89.3}, "sites": [["Cd", "2i", 0.2335, 0.0103, 0.072], ["C", "2i", 0.0056, 0.3831, 0.183], ["C", "2i", 0.0976, 0.8569, 0.7485], ["C", "2i", 0.1493, 0.3125, 0.1312], ["C", "2i", 0.2521, 0.6728, 0.3368], ["C", "2i", 0.2792, 0.602, 0.4721], ["C", "2i", 0.3145, 0.8514, 0.3954], ["O", "2i", 0.4197, 0.5442, 0.7347], ["O", "2i", 0.4885, 0.1783, 0.364], ["N", "2i", 0.0834, 0.1642, 0.1745], ["N", "2i", 0.0784, 0.1486, 0.8793], ["N", "2i", 0.1518, 0.7256, 0.7401], ["N", "2i", 0.1659, 0.1895, 0.7628], ["N", "2i", 0.2438, 0.2298, 0.6489], ["N", "2i", 0.2734, 0.8266, 0.2913], ["N", "2i", 0.3192, 0.7174, 0.5091], ["N", "2i", 0.324, 0.6388, 0.0059], ["N", "2i", 0.3795, 0.758, 0.9858], ["N", "2i", 0.4354, 0.8829, 0.9632], ["H", "2i", -0.0053, 0.4979, 0.1684], ["H", "2i", 0.1954, 0.959, 0.6989], ["H", "2i", 0.222, 0.6238, 0.2681], ["H", "2i", 0.2935, 0.3605, 0.0646], ["H", "2i", 0.2774, 0.4849, 0.5439], ["H", "2i", 0.3449, 0.959, 0.3952], ["S", "2i", 0.3772, 0.6971, 0.6623]], "relaxed_in": "r²SCAN+rVV10", "starting_structure": "a measured one from the Crystallography Open Database", "slab": {"atoms": 156, "thickness_A": 26.7, "surface_cell": {"a": 6.53, "b": 10.75, "gamma": 98.0}}}, "ground_state": {"method": "r²SCAN+rVV10", "program": "dft", "energy_above_hull_meV_per_atom": 405, "magnetic_order": "none"}, "run_times": {"this_property": ["The learned potential PET-OMat, first guess at the structure, which DFT may not use (52 atoms): 32 s on 4 vCPUs (AMD EPYC).", "The learned potential PET-OMat, screening and relaxations of candidate slabs, 5 runs: from 13 s (at most 128 atoms) to 16 min (at most 200 atoms, 1 face) on 16 vCPUs, summing to 47 min.", "r²SCAN+rVV10 relaxation in a fixed cell, 10 runs (cell with vacuum): from 64 s (156 atoms, 4 k-points, 7 steps) to 9.3 min (156 atoms, 16 k-points, 18 steps) on 16 vCPUs, summing to 37 min.", "r²SCAN+rVV10 single point, 17 runs: from 10 s (52 atoms, 30 k-points) to 2.3 min (156 atoms, 30 k-points, cell with vacuum) on 16 vCPUs, summing to 13 min.", "r²SCAN+rVV10 single point with band energies, 6 runs: from 6 s (52 atoms, 12 k-points, bands at 1 k-point) to 3.8 min (260 atoms, 6 k-points, bands at 14 k-points, cell with vacuum) on 16 vCPUs (AMD EPYC), summing to 9.2 min.", "HSE06 single point with band energies (52 atoms, 12 k-points, bands at 2 k-points): 30 s on 32 vCPUs (AMD EPYC).", "HSE06 single point, 4 runs (cell with vacuum): from 64 s (104 atoms, 4 k-points) to 3.5 min (104 atoms, 6 k-points) on 16 vCPUs (AMD EPYC), summing to 8.9 min.", "Together these used 31 vCPU-hours.", "These runs were for 5 cuts of its faces together."]}}